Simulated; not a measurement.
{"formula": "CaMnBr4", "space_group": "C2/m", "property": "band gap", "method": {"name": "HSE06, without phonons or spin–orbit coupling", "program": "dft"}, "notes": ["Whether the gap is direct is judged in the zone of the magnetic cell, which is twice as large as the crystal's primitive cell and folds its bands.", "Excitations within a partly filled d shell can absorb light far below this gap.", "The remaining notes are on the crystal's structure and ground state.", "r²SCAN+U+rVV10 can choose the wrong magnetic order, or give one to a crystal that really has none."], "structure": {"cell": {"a": 14.383, "b": 4.029, "c": 7.002, "beta": 119.35}, "sites": [["Ca", "2a", 0, 0, 0], ["Mn", "2d", 0, 0.5, 0.5], ["Br", "4i", 0.1219, 0, 0.4722], ["Br", "4i", 0.3758, 0, 0.0606]], "relaxed_in": "r²SCAN+U+rVV10 (U = 1.7 eV on Mn)", "starting_structure": "a calculated one from the Alexandria database"}, "values": {"band_gap_eV": 4.66, "gap_type": "direct", "least_direct_gap_eV": 4.66, "sizes_of_the_largest_moments_within_atomic_spheres_μB": {"Mn": 4.58}}, "ground_state": {"method": "r²SCAN+U+rVV10", "program": "dft", "energy_above_hull_meV_per_atom": 15, "band_gap_eV": 3.99, "magnetic_order": "antiferromagnetic"}, "notes_on_the_results": {"on_the_method": {"known_error": "We have no test on such salts of divalent manganese, and in our tests on ten ionic halides without moments, to which it gave 4 to 6 eV, HSE06 was 1.1 to 2.6 eV narrower than the measured band gap."}}, "run_times": {"this_property": ["HSE06 single point with band energies (12 atoms, 25 k-points, bands at 6 k-points, spin-polarised): 48 s on 16 vCPUs (Intel Xeon)."]}}